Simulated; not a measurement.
{"formula": "Ta5MnRu4", "space_group": "P4/mmm", "property": "relaxed structure and formation energy", "method": {"name": "r²SCAN", "program": "our DFT code", "known_error": "On alloys and other crystals with few anions or none in our tests, it missed measured formation enthalpies by 0.05 eV per atom and volumes by 1.5% on average."}, "notes": ["A learned potential took the relaxation's first steps, and DFT finished it. No distortion of lower symmetry was looked for, except any that an order of spins or orbitals brings, so the crystal may be unstable against one.", "The values with spin–orbit coupling rest on a further run, with no atom moved and the spins started along c. All the others leave it out. In our tests on six compounds, our DFT code and VASP differed by 0.01 eV per atom on average in the coupling's effect on the formation energy.", "The hull is built from a list of measured and predicted phases of these elements, in the same method. Most of those were relaxed by a learned potential and then loosely by DFT, which in a few left the potential's cell as it was.", "In our tests the cohesive energies of 22 transition metals missed by 0.4 eV per atom on average, and a compound carries its elements' errors in proportion.", "The states at the Fermi level are averaged over about 0.1 eV.", "A label such as Ta1 counts that element's sites, in the structure's order.", "The formation energy is relative to bcc Ta, antiferromagnetic δ-Mn (lower in r²SCAN than its usual form) and hcp Ru.", "Our list of phases has no other structure of this formula, so none was compared."], "caution": "Some of these results are doubtful; see the notes after them.", "structure": {"cell": {"a": 3.049, "c": 16.602}, "sites": [["Ta", "1a", 0, 0, 0], ["Ta", "2g", 0, 0, 0.205], ["Ta", "2g", 0, 0, 0.408], ["Mn", "1d", 0.5, 0.5, 0.5], ["Ru", "2h", 0.5, 0.5, 0.0968], ["Ru", "2h", 0.5, 0.5, 0.3125]], "relaxed_in": "r²SCAN", "before_relaxation": {"source": "a calculated one from the Alexandria database", "space_group": "P4/mmm", "cell": {"a": 3.063, "c": 16.771}, "sites": [["Ta", "1a", 0, 0, 0], ["Ta", "2g", 0, 0, 0.2052], ["Ta", "2g", 0, 0, 0.4085], ["Mn", "1d", 0.5, 0.5, 0.5], ["Ru", "2h", 0.5, 0.5, 0.0974], ["Ru", "2h", 0.5, 0.5, 0.3127]]}}, "values": {"formation_energy_eV_per_atom": -0.314, "energy_above_hull_meV_per_atom": 69, "cohesive_energy_eV_per_atom": 7.13, "band_gap_eV": 0.0, "states_at_fermi_level_per_eV_per_atom": 0.76, "unenhanced_sommerfeld_coefficient_mJ_per_K2_per_mol_of_atoms": 1.8, "density_g_per_cm3": 14.67, "volume_Å3_per_atom": 15.44, "magnetic_order": "antiferromagnetic", "kind_of_order_is_decided_in_this_method": false, "net_moment_μB_per_formula_unit": 0.0, "formation_energy_with_spin_orbit_eV_per_atom": -0.324, "band_gap_with_spin_orbit_eV": 0.0, "states_at_fermi_level_with_spin_orbit_per_eV_per_atom": 0.78, "dimensions_of_bonding": 3, "is_polar": false, "nearest_neighbours_Å": {"Ta–Mn": 2.64, "Ta–Ru": 2.68}, "neighbours": {"Ta1": "8 Ru at 2.69 Å and 6 Ta (4 at 3.05 and 2 at 3.40 Å)", "Ta2": "8 Ru (4 at 2.80 and 4 at 2.81 Å) and 6 Ta (4 at 3.05, 1 at 3.37 and 1 at 3.40 Å)", "Ta3": "4 Mn at 2.64 Å, 4 Ru at 2.68 Å and 6 Ta (4 at 3.05, 1 at 3.06 and 1 at 3.37 Å)", "Mn": "8 Ta at 2.64 Å, 4 Mn at 3.05 Å and 2 Ru at 3.11 Å", "Ru1": "8 Ta (4 at 2.69 and 4 at 2.81 Å) and 5 Ru (4 at 3.05 and 1 at 3.21 Å)", "Ru2": "8 Ta (4 at 2.68 and 4 at 2.80 Å), 4 Ru at 3.05 Å and 1 Mn at 3.11 Å"}, "lowest_mixture_of_other_formulas": [{"formula": "Ta2MnRu3", "space_group": "P4/mmm", "share_of_atoms": 0.6, "formation_energy_eV_per_atom": -0.429, "structure_is_from": "Alexandria"}, {"formula": "Ta3Ru", "space_group": "P4/mmm", "share_of_atoms": 0.4, "formation_energy_eV_per_atom": -0.313, "structure_is_from": "Alexandria"}], "energy_above_that_mixture_meV_per_atom": 69}, "notes_on_the_results": {"notes": ["The magnetic order is undecided, since the lowest states are too close to rank with confidence. DFT often gives a metal weak moments that the real one lacks, so this one's may not be real."]}, "run_times": {"relaxation_and_ground_state": ["The learned potential PET-OMat, first guess at the structure, which DFT may not use (10 atoms): 7 s on 4 vCPUs (Intel Xeon).", "Our DFT code, r²SCAN single point, 8 runs (10 atoms): from 15 s (324 k-points, light settings) to 1.8 min (324 k-points, spin-polarised, light settings) on 4 vCPUs (Intel Xeon), summing to 4.9 min.", "Our DFT code, r²SCAN single point, 9 runs (spin-polarised): from 42 s to 11 min (both of those: 20 atoms, 144 k-points, light settings) on 16 vCPUs, summing to 27 min.", "Our DFT code, r²SCAN relaxation, 6 runs (spin-polarised): from 1.9 min (10 atoms, 288 k-points, 7 steps) to 13 min (20 atoms, 128 k-points, 8 steps) on 16 vCPUs, summing to 27 min.", "Our DFT code, r²SCAN single point with band energies (20 atoms, 288 k-points, bands at 113 k-points, spin-polarised): 3.8 min on 16 vCPUs (Intel Xeon).", "Our DFT code, r²SCAN single point with density of states (20 atoms, 98 k-points, 784-point k-mesh for the density of states, spin-polarised): 1.7 min on 16 vCPUs (Intel Xeon).", "Our DFT code, r²SCAN+SOC single point with density of states (20 atoms, 98 k-points, 784-point k-mesh for the density of states): 23 min on 16 vCPUs (AMD EPYC).", "Together these used 22 vCPU-hours."]}}